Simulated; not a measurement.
{"formula": "SrZn2F6", "space_group": "C2/m", "property": "band gap", "method": {"name": "HSE06, without phonons or spin–orbit coupling, but for the values that name the coupling", "program": "dft"}, "notes": ["HSE06's band edges were sought on its k-mesh, at points where the ground state's bands lie at or near their edges, and where its own levels pointed to a narrower gap. So a place that symmetry doesn't fix is usually taken from those bands, and is only rough.", "Coordinates of k are in the reciprocal axes of the conventional cell."], "caution": "The crystal's structure or ground state is in some doubt; see the notes after the results.", "structure": {"cell": {"a": 10.188, "b": 4.01, "c": 7.389, "beta": 119.24}, "sites": [["Sr", "2a", 0, 0, 0], ["Zn", "4i", 0.1731, 0, 0.5931], ["F", "4i", 0.0175, 0, 0.6844], ["F", "4i", 0.2855, 0, 0.4154], ["F", "4i", 0.3422, 0, 0.877]], "relaxed_in": "r²SCAN", "starting_structure": "a calculated one from the Alexandria database"}, "values": {"band_gap_eV": 6.93, "gap_type": "indirect", "valence_top_at": "near k = (0.02, 0.47, −0.49)", "conduction_bottom_at": "Γ", "least_direct_gap_eV": 7.28, "least_direct_gap_at": "Γ", "band_gap_with_spin_orbit_eV": 6.93}, "ground_state": {"method": "r²SCAN", "program": "dft", "energy_above_hull_meV_per_atom": 28, "band_gap_eV": 5.18, "magnetic_order": "none"}, "notes_on_the_results": {"notes": ["Spin–orbit coupling doesn't change the gap in r²SCAN on this structure, and so is taken not to change HSE06's.", "The remaining notes are on the crystal's structure and ground state.", "Another structure of this formula, one from Alexandria in space group P-31m, lies 16 meV per atom below the crystal."], "on_the_method": {"known_error": "In our tests on 19 halides to which it gave over 6 eV, HSE06 was 2 eV narrower than the measured gap on average."}}, "run_times": {"this_property": ["HSE06 single point with band energies (9 atoms, 45 k-points, bands at 7 k-points): 9 s on 16 vCPUs (AMD EPYC).", "r²SCAN+SOC single point with band energies (9 atoms, 72 k-points, with a search for the band edges over many further k-points): 8 s on 16 vCPUs (AMD EPYC).", "Together these used 4.5 vCPU-minutes.", "Of these, the runs added for a study of the band edges with spin–orbit coupling (methods run: r²SCAN+SOC) used 2.1 vCPU-minutes.", "A calculation may also rest on runs that weren't added for it."]}}